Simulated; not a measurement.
{"material": "A free film of polar orthorhombic (Pca2₁) HfO2 with (100) faces, 6 layers of cations thick, in a 1×2 cell, at its crystal's own lattice, bare, doped with 1 × (1 N for O and 1 F for O) in the cell", "series": ["A free film of polar orthorhombic (Pca2₁) HfO2 with (100) faces, 6 layers of cations thick, in a 1×2 cell, at its crystal's own lattice, bare, doped with 1 × (a dopant's neutral group) in the cell. What changes is the dopant.", "A free film of HfO2, 6 layers of cations thick, with 4 in each, at its crystal's own lattice, doped with 1 × (1 N for O and 1 F for O) in the cell. What changes is the phase and its face.", "A free film of a compound in the phase polar orthorhombic (Pca2₁) with (100) faces, 6 layers of cations thick, in a 1×2 cell, at its crystal's own lattice, bare, doped with 1 × (1 N for O and 1 F for O) in the cell. What changes is the compound."], "method": "Plane-wave PAW DFT in VASP 6.6.1, with static nuclei and a 600 eV cutoff, on a neutral periodic film of Hf24O46NF with 14 Å of vacuum and a dipole correction. It was cut from the crystal's r²SCAN+rVV10 structure (indexed on a cell of 5.225, 5.015 and 5.038 Å at 90.0°, 90.0° and 90.0°), with a face of 5.015 × 10.076 Å at 90.0°. Energies are on a 2×1 k-mesh that is shifted off Γ. Levels are on a 2×1 one with Γ, which can miss a band's edge, and so are HSE06's energies, as differences from r²SCAN+rVV10's. One-shot HSE06 is HSE06's energy and levels on r²SCAN+rVV10's orbitals, without self-consistency. There is no vibrational energy, substrate or electrode. The cell has 24 cation sites, 4 in each layer, so the dopants aren't dilute. At each depth the learned potential PET-MAD, with an electrostatic term of ours, searched their sites and surroundings, from the undoped film's r²SCAN+rVV10 structure. The dopants stay in the named layers of cations, or for an anion beside them, and anything that only balances their charge may lie about a layer further. The middle is only 2 layers under a face's, so it isn't the bulk. It is both central layers, which dopants may share, so the sign of the vacuum's step there can depend on which the search took. r²SCAN+rVV10 relaxed the lowest few, with every atom free and steps from PET-MAD, and the other functionals' values are single points on the lowest that keeps the phase, or failing that the lowest. For the solution energy the undoped film takes up 1 HF and 1 NH3 and gives off 2 H2O, with molecules as free ones at 0 K. By our own mark, a doped film keeps its phase if the bonds of the half of its cations that lie furthest from the dopants are, as vectors, within 0.16 Å of the undoped film's on average.", "known_errors": ["r²SCAN+rVV10's segregation energies, against 4 estimated from annealed surfaces (Y in ZrO2 and Al2O3, Ca in MgO and Mg in Al2O3): 143% off on average (our mark is 50%), and 3 are too large in size; 4 of 4 have the right sign. This missed our marks. Their trends across dopants, and the solution energies, are unchecked.", "The crystals' ionisation energies in HSE06, one-shot or self-consistent, against 9 from photoemission on oxides and GaN: 7% off on average (our mark is 10%), and 3 are too large in size; the changes between them are 71% off (mark 50%), and 24 of 27 go the right way. This missed our marks.", "A search with twice the effort, from another seed, found a lower form, by over 0.05 eV a cell, in 3 of 35 of the dopants' depths that keep their phase. The largest gain was 1.05 eV a cell, or 70% of their mean solution energy.", "In PBEsol, Quantum ESPRESSO's energies for each area differ from VASP's by 1.1% on average, in 82 of our bare films.", "On average over the 348 of our bare HfO2 films that had both, one-shot HSE06 differs from self-consistent HSE06 by 0.3% in the energy for each area, +0.05 eV (+0.6%) in the ionisation energy and +0.13 eV (+2.5%) in the gap.", "Another code, our DFT code, with its own PAW files, puts the polar, antipolar and tetragonal crystals' r²SCAN+rVV10 energies over the monoclinic's within 2.1 meV per cation of VASP's, and within 3.5%.", "A dopant's own empty level may be further off. One-shot gaps are wider than self-consistent ones by 10% in TiO2, 32% in CeO2, and within 5% of them in our other compounds that had both.", "A doped film often has several nearly tied forms, and which is lowest can change the vacuum's step by 1 eV, or as much as its whole size."], "doubts": ["Some of these results are doubtful; see the notes after them."], "thickness_at_the_crystal's_density_nm": 1.57, "segregation_energy_eV_per_N": {"about": "The film's energy with the dopants there, over that with them in its middle.", "in the top layer": {"r²SCAN+rVV10": -0.93, "r²SCAN": -0.901, "PBEsol": -0.925, "LDA": -0.954, "one-shot HSE06": -0.957, "methods_agree_on_the_sign": "yes"}, "in the second layer": {"r²SCAN+rVV10": -0.131, "r²SCAN": -0.124, "PBEsol": -0.133, "LDA": -0.127, "one-shot HSE06": -0.13, "methods_agree_on_the_sign": "yes"}}, "about_the_edges": "Against the vacuum beside each face. The film's own edges are its last filled and first empty levels, wherever in the film they lie.", "the_undoped_film's_own_edges_eV": {"r²SCAN+rVV10": {"top": {"ionisation_energy": 7.66, "electron_affinity": 3.38}, "bottom": {"ionisation_energy": 7.66, "electron_affinity": 3.38}, "gap": 4.29}, "one-shot HSE06": {"top": {"ionisation_energy": 8.44, "electron_affinity": 2.91}, "bottom": {"ionisation_energy": 8.43, "electron_affinity": 2.9}, "gap": 5.53}}, "about_the_sites": "Coordinations are Hoppe's effective ones, with their weighted bond lengths, and charges are Bader's.", "with_the_dopants": {"in the top layer": {"search": "PET-MAD relaxed 574 starts, of which 5 left the phase, and r²SCAN+rVV10 relaxed 3. Of PET-MAD's starts, 2 came from the forms that like dopants or hosts take. The others ended +0.05 and +0.09 eV from this one.", "r²SCAN+rVV10_change_in_the_bonds_far_from_them_A": 0.01, "that_change_in_each_layer_from_the_top_A": [0.13, 0.08, 0.03, 0.01, 0.0, 0.0], "solution_energy_eV_per_N": {"r²SCAN+rVV10": 1.127, "r²SCAN": 1.14, "PBEsol": 0.979, "LDA": 0.977, "one-shot HSE06": 0.982, "methods_agree_on_the_sign": "yes"}, "change_from_the_undoped_film_in_the_top's_vacuum_over_the_bottom's_eV": {"r²SCAN+rVV10": -0.49, "r²SCAN": -0.49, "PBEsol": -0.46, "LDA": -0.44}, "the_film's_own_edges_eV": {"r²SCAN+rVV10": {"top": {"ionisation_energy": 7.16, "electron_affinity": 3.12}, "bottom": {"ionisation_energy": 7.64, "electron_affinity": 3.61}, "gap": 4.03}, "one-shot HSE06": {"top": {"ionisation_energy": 7.77, "electron_affinity": 2.67}, "bottom": {"ionisation_energy": 8.25, "electron_affinity": 3.15}, "gap": 5.1}}, "r²SCAN+rVV10_sites": [{"what": "N", "depth_under_the_top_layer_A": 1.03, "as": "1 N on 4 cations at 2.15 Å, -1.68 e"}, {"what": "F", "depth_under_the_top_layer_A": -0.86, "distances_to_those_before_A": [3.02], "as": "1 F on 2 cations at 2.20 Å, -0.79 e"}]}, "in the second layer": {"search": "PET-MAD relaxed 573 starts, of which 139 left the phase, and r²SCAN+rVV10 relaxed 4. Of PET-MAD's starts, 1 came from the forms that like dopants or hosts take. The others ended -0.19 (out of the phase), +0.12 and +0.14 eV from this one.", "r²SCAN+rVV10_change_in_the_bonds_far_from_them_A": 0.01, "that_change_in_each_layer_from_the_top_A": [0.09, 0.1, 0.06, 0.02, 0.01, 0.0], "solution_energy_eV_per_N": {"r²SCAN+rVV10": 1.927, "r²SCAN": 1.918, "PBEsol": 1.771, "LDA": 1.805, "one-shot HSE06": 1.809, "methods_agree_on_the_sign": "yes"}, "change_from_the_undoped_film_in_the_top's_vacuum_over_the_bottom's_eV": {"r²SCAN+rVV10": -0.42, "r²SCAN": -0.42, "PBEsol": -0.38, "LDA": -0.38}, "the_film's_own_edges_eV": {"r²SCAN+rVV10": {"top": {"ionisation_energy": 7.25, "electron_affinity": 3.33}, "bottom": {"ionisation_energy": 7.67, "electron_affinity": 3.75}, "gap": 3.92}, "one-shot HSE06": {"top": {"ionisation_energy": 7.94, "electron_affinity": 2.86}, "bottom": {"ionisation_energy": 8.36, "electron_affinity": 3.28}, "gap": 5.08}}, "r²SCAN+rVV10_sites": [{"what": "F", "depth_under_the_top_layer_A": 1.94, "as": "1 F on 2 cations at 2.16 Å, -0.81 e"}, {"what": "N", "depth_under_the_top_layer_A": 3.85, "distances_to_those_before_A": [2.87], "as": "1 N on 4 cations at 2.13 Å, -1.67 e"}]}, "in the middle": {"search": "PET-MAD relaxed 573 starts, of which 211 left the phase, and r²SCAN+rVV10 relaxed 4. Of PET-MAD's starts, 1 came from the forms that like dopants or hosts take. The others ended -0.34 (out of the phase), +0.05 and +0.10 eV from this one.", "r²SCAN+rVV10_change_in_the_bonds_far_from_them_A": 0.02, "that_change_in_each_layer_from_the_top_A": [0.01, 0.03, 0.08, 0.1, 0.04, 0.02], "solution_energy_eV_per_N": {"r²SCAN+rVV10": 2.058, "r²SCAN": 2.041, "PBEsol": 1.904, "LDA": 1.931, "one-shot HSE06": 1.939, "methods_agree_on_the_sign": "yes"}, "change_from_the_undoped_film_in_the_top's_vacuum_over_the_bottom's_eV": {"r²SCAN+rVV10": 0.11, "r²SCAN": 0.11, "PBEsol": 0.1, "LDA": 0.1}, "the_film's_own_edges_eV": {"r²SCAN+rVV10": {"top": {"ionisation_energy": 7.66, "electron_affinity": 3.5}, "bottom": {"ionisation_energy": 7.54, "electron_affinity": 3.38}, "gap": 4.16}, "one-shot HSE06": {"top": {"ionisation_energy": 8.4, "electron_affinity": 3.03}, "bottom": {"ionisation_energy": 8.28, "electron_affinity": 2.91}, "gap": 5.37}}, "r²SCAN+rVV10_sites": [{"what": "F", "depth_under_the_top_layer_A": 7.26, "as": "1 F on 3 cations at 2.23 Å, -0.80 e"}, {"what": "N", "depth_under_the_top_layer_A": 6.54, "distances_to_those_before_A": [2.54], "as": "1 N on 4 cations at 2.14 Å, -1.69 e"}]}}, "r²SCAN+rVV10_structure_with_the_dopants_in_the_top_layer": {"cell_A": [[5.015, 0.0, 0.0], [0.0, 10.076, 0.0], [0.0, 0.0, 29.3]], "fractional_positions": {"O": "0.5160 0.4900 0.7606; 0.4723 0.9896 0.7596; 0.0173 0.2636 0.7547; 0.9437 0.0354 0.6986; 0.9514 0.5340 0.6983; 0.4885 0.2432 0.6907; 0.4737 0.4911 0.6725; 0.4715 0.9997 0.6712; 0.9569 0.2885 0.6610; 0.9349 0.7970 0.6594; 0.0675 0.0464 0.6096; 0.0621 0.5489 0.6094; 0.5328 0.2480 0.5955; 0.5375 0.7464 0.5931; 0.5394 0.9973 0.5842; 0.5318 0.4976 0.5839; 0.0605 0.2970 0.5692; 0.0670 0.7988 0.5690; 0.9353 0.0485 0.5199; 0.9326 0.5484 0.5197; 0.4620 0.2470 0.5048; 0.4630 0.7472 0.5037; 0.4644 0.9970 0.4949; 0.4631 0.4971 0.4946; 0.9326 0.2986 0.4795; 0.9348 0.7976 0.4794; 0.0622 0.0469 0.4301; 0.0622 0.5468 0.4299; 0.5334 0.2469 0.4156; 0.5346 0.7471 0.4151; 0.5310 0.9963 0.4036; 0.5306 0.4963 0.4035; 0.0600 0.2943 0.3905; 0.0608 0.7945 0.3904; 0.9482 0.0378 0.3389; 0.9479 0.5377 0.3388; 0.4737 0.2458 0.3279; 0.4739 0.7458 0.3276; 0.4782 0.9943 0.3093; 0.4780 0.4943 0.3093; 0.9540 0.2800 0.3012; 0.9544 0.7798 0.3012; 0.0044 0.0092 0.2461; 0.0043 0.5091 0.2460; 0.4928 0.2418 0.2396; 0.4931 0.7419 0.2394", "F": "0.9912 0.7572 0.7519", "Hf": "0.2513 0.1222 0.7270; 0.2814 0.6057 0.7247; 0.7520 0.3732 0.7214; 0.7064 0.8813 0.7175; 0.7284 0.6272 0.6405; 0.7412 0.1227 0.6390; 0.2668 0.8678 0.6295; 0.2592 0.3755 0.6273; 0.2662 0.1199 0.5504; 0.2641 0.6227 0.5495; 0.7344 0.8716 0.5388; 0.7316 0.3729 0.5387; 0.7340 0.1225 0.4605; 0.7332 0.6223 0.4600; 0.2642 0.3713 0.4492; 0.2657 0.8714 0.4492; 0.2608 0.1230 0.3702; 0.2608 0.6231 0.3700; 0.7363 0.3712 0.3595; 0.7364 0.8712 0.3595; 0.7401 0.1257 0.2775; 0.7399 0.6257 0.2774; 0.2564 0.3688 0.2714; 0.2568 0.8688 0.2714", "N": "0.4610 0.7450 0.6875"}}, "notes_on_the_results": {"doubts": ["The film with the dopants in the second layer is only metastable. Another, in which the bonds far from them change by 0.36 Å, lies 0.19 eV a cell lower in r²SCAN+rVV10. No barrier towards the lower film was calculated, so this one may only rest on a shoulder on the way there.", "The film with the dopants in the middle is only metastable. Another, in which the bonds far from them change by 0.35 Å, lies 0.34 eV a cell lower in r²SCAN+rVV10. No barrier towards the lower film was calculated, so this one may only rest on a shoulder on the way there.", "The undoped film may have such a lower form too, whether or not its own record has found one, so this doesn't show that the dopants cause it."]}, "run_times": ["a crystal's r²SCAN+rVV10 relaxation in VASP, with steps from PET-MAD (12 atoms): 430 s on 8 vCPUs (AMD EPYC).", "a search of the faces with the learned potential PET-MAD, 4 runs (36 to 72 atoms): 100 to 260 s each on 16 vCPUs (AMD EPYC, Intel Xeon).", "a film's r²SCAN+rVV10 relaxation in VASP, with steps from PET-MAD, 15 runs (36 to 72 atoms): 767 to 2,379 s each on 16 vCPUs (AMD EPYC, Intel Xeon).", "a search of the dopants' sites with the learned potential PET-MAD, 12 runs (72 atoms): 169 to 666 s each on 32 vCPUs (AMD EPYC, Intel Xeon).", "a search of the dopants' sites with the learned potential PET-MAD, 3 runs (72 atoms): 33 to 95 s each on 8 vCPUs (AMD EPYC).", "a film's single points in VASP, in r²SCAN+rVV10, r²SCAN, PBEsol and the LDA, with Bader's charges by critic2, 4 runs (72 atoms): 1,586 to 3,081 s each on 16 vCPUs (AMD EPYC, Intel Xeon).", "a film's one-shot HSE06 single point in VASP, after one in r²SCAN+rVV10, 4 runs (72 atoms): 834 to 1,012 s each on 16 vCPUs (AMD EPYC, Intel Xeon).", "a crystal's single points in VASP, in r²SCAN+rVV10, r²SCAN, PBEsol and the LDA, with Bader's charges by critic2 (24 atoms): 468 s on 8 vCPUs (AMD EPYC).", "a crystal's one-shot HSE06 single point in VASP, after one in r²SCAN+rVV10 (24 atoms): 284 s on 8 vCPUs (AMD EPYC).", "a molecule's r²SCAN+rVV10 relaxation in VASP, and its single points in the other functionals, 3 runs (2 to 4 atoms): 344 to 496 s each on 16 vCPUs (AMD EPYC, Intel Xeon)."]}